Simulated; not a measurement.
{"material": "GaN with La on 8.33% of the cation sites, as a (0001) film at +3% biaxial strain", "series": ["GaN with 4 X on cation sites, in a cell of 48 formula units, as a film at +3% strain: the element X changes", "Wurtzites with 4 La on cation sites, in a cell of 48 formula units, as a film at +3% strain: the host changes", "GaN with 4 La on cation sites, in a cell of 48 formula units, as a film: the strain changes", "GaN with n La on cation sites, in a cell of 48 formula units, as a film at +3% strain: the number n changes"], "method": "Plane-wave PAW DFT in our DFT code, with static nuclei, in a neutral periodic cell of 48 formula units, Ga44La4N48. Structures were searched with the learned potential PET-MAD, which also proposed the steps, and relaxed on r²SCAN+rVV10's forces at the k-point (¼, ¼, ¼). Values in r²SCAN, PBEsol and LDA are each relaxed again in that functional, on its own lattice, and HSE06's are single points on the r²SCAN+rVV10 structures. Energies, gaps and charges are taken on four k-points that include Γ, after a search for lower electronic states, which also tries spin in the main method, and in the others if the gap is narrow. A gap is between the last filled and the first empty level there, a defect's included. The smooth cutoff is centred at 570 eV, or 510 eV in HSE06. The film is a bulk cell with no surfaces, whose plane is held at this strain from the same composition's stress-free wurtzite phase (positive is tensile). Its height is free. The cations are in one fixed quasi-random arrangement. Coordinations are Hoppe's effective ones, with their weighted bond lengths. The dopants' and vacancies' sites aren't searched again in the reversed state, so it can differ in energy. Uniform reversal is a climbing elastic band on which the columns of atoms along c are held in step. The atoms are otherwise free. A barrier is its top over the starting state. That top wasn't tested for a second unstable direction, so a lower way may lie beside it. The polarisation is half the charge that a reversal moves along c, by Berry phases. Those phases, and the images' and the reversed state's energies, are at (¼, ¼, ¼). The steepest slope is the field along c at which the band's own path would run downhill throughout. Nothing is relaxed in a field, so it only estimates the intrinsic coercive field. Real films switch by nuclei and moving walls, at lower fields. The free path holds no atoms, and its barrier depends on the cell's size. It was searched with PET-MAD, on which its way between the saddles rests. The other methods have only the saddle that is highest in the main one.", "known_errors": ["The checks against measurements give mean differences, for r²SCAN+rVV10 unless another method is named. Our marks were set beforehand. A value's is in brackets, and changes between compositions or stresses have to be within 50% of their size, with 80% going the right way.", "The polarisation, against the remanent one of AlScN, AlBN, AlYN, AlGdN, GaScN and ZnMgO films: 7% off on 15 values (mark 10%); the changes are 37% off; 6 of 6 go the right way. This met our marks.", "The steepest slope of a uniform reversal's energy against its polarisation, in stress-free cells, against alloy films' coercive fields: 4.0 times as large on 9 values (mark 50%). This missed our marks. In clamped AlScN it's 6 times. Films switch by nuclei and moving walls.", "That slope's relative changes, against those of coercive fields: the changes are 39% off; 12 of 14 go the right way. This met our marks.", "Barriers have no measured values. Other dopants weren't checked, nor the effects of vacancies.", "VASP's r²SCAN+rVV10 differs by 1% on 6 barriers (of 228 meV per formula unit on average).", "In undoped crystals, on 24 barriers (of 409 meV per formula unit on average), the differences from the RPA are 3% for r²SCAN+rVV10, 4% for r²SCAN, 8% for PBEsol, 4% for LDA and 2% for HSE06.", "The free path is searched twice, the second time harder, and the lower sound one is kept. ", "Our DFT code warns that the Berry phases' mesh is coarse, but 2×2×4 k-points changed 7 polarisations by 0.2% at most.", "Another quasi-random arrangement of the dopants changed 12 uniform barriers by 4% on average, and 19 meV per formula unit at most."], "starting_state": {"r²SCAN+rVV10": {"a_A": 3.346, "c_A": 5.155, "c_over_a": 1.541, "mean_u": 0.3868, "least_and_most_buckling_of_a_column_A": [0.38, 0.65], "volume_per_cation_site_A3": 24.99, "by_element": {"Ga": {"coordination": 3.9, "bond_A": 1.983, "bader_charge_e": 1.63}, "La": {"coordination": 4.2, "bond_A": 2.367, "bader_charge_e": 1.88}, "N": {"coordination": 3.8, "bond_A": 1.989, "bader_charge_e": -1.65}}, "mean_stress_in_the_plane_GPa": 10.0}, "gap_eV": {"r²SCAN+rVV10": 1.74, "HSE06": 2.63}}, "uniform_reversal": {"by the layered hexagonal structure": {"motion": "Each buckled layer flattens, and buckles the other way.", "barrier_meV_per_formula_unit": {"r²SCAN+rVV10": 392.1, "r²SCAN": 392.5, "PBEsol": 367.5, "LDA": 384.9, "HSE06": 398.1}, "polarisation_uC_per_cm2": {"r²SCAN+rVV10": 115.3, "r²SCAN": 115.0, "PBEsol": 114.7, "LDA": 116.8}, "steepest_slope_as_a_field_there_and_back_MV_per_cm": {"r²SCAN+rVV10": [32.5, 32.3], "r²SCAN": [32.7, 32.6], "PBEsol": [30.5, 30.3], "LDA": [32.3, 32.0]}, "reversed_state's_energy_meV_per_formula_unit": {"r²SCAN+rVV10": 1.4, "r²SCAN": 1.4, "PBEsol": 1.2, "LDA": 1.3}, "r²SCAN+rVV10": {"anions'_mean_travel_against_the_cations_A": 1.167, "effective_charge_of_an_anion_over_that_travel_e": -3.08, "images": {"charge_switched_uC_per_cm2": [0.0, 5.4, 16.4, 33.5, 55.8, 83.4, 115.1, 146.5, 173.7, 195.7, 213.1, 224.9, 230.5], "energy_meV_per_formula_unit": [0.0, 12.2, 53.5, 133.2, 243.6, 348.0, 392.7, 349.2, 247.4, 139.8, 58.6, 14.8, 1.4], "largest_force_left_eV_per_A": 0.03}}, "top": {"r²SCAN+rVV10": {"a_A": 3.346, "c_A": 4.905, "c_over_a": 1.466, "mean_u": 0.4999, "least_and_most_buckling_of_a_column_A": [-0.01, 0.01], "volume_per_cation_site_A3": 23.77, "by_element": {"Ga": {"coordination": 3.4, "bond_A": 1.927, "bader_charge_e": 1.67}, "La": {"coordination": 4.3, "bond_A": 2.321, "bader_charge_e": 1.84}, "N": {"coordination": 3.2, "bond_A": 1.928, "bader_charge_e": -1.69}}, "mean_stress_in_the_plane_GPa": -3.1}, "gap_eV": {"r²SCAN+rVV10": 1.76, "HSE06": 2.55}}}}, "lowest_free_path_found": {"search": "PET-MAD relaxed 10 paths, towards 1 reversed state. The one that was kept, by its r²SCAN+rVV10 top, began as the route by the layered hexagonal structure, taken by single columns. It has 21 high summits in PET-MAD, of which r²SCAN+rVV10 refined 1.", "barrier_meV_per_formula_unit": {"r²SCAN+rVV10": 77.0, "r²SCAN": 72.4, "PBEsol": 71.7, "LDA": 76.8, "HSE06": 70.8}, "r²SCAN+rVV10": {"barrier_eV_per_cell": 3.7, "barrier_over_the_lowest_uniform_one": 0.2, "columns_at_the_top": {"under a fifth of the way": 9, "on their way": 1, "over four fifths of the way": 14}}, "top": {"r²SCAN+rVV10": {"a_A": 3.346, "c_A": 5.222, "c_over_a": 1.561, "mean_u": 0.5242, "least_and_most_buckling_of_a_column_A": [-0.68, 0.68], "volume_per_cation_site_A3": 25.31, "by_element": {"Ga": {"coordination": 3.9, "bond_A": 1.976, "bader_charge_e": 1.64}, "La": {"coordination": 4.3, "bond_A": 2.375, "bader_charge_e": 1.89}, "N": {"coordination": 3.7, "bond_A": 1.981, "bader_charge_e": -1.66}}, "mean_stress_in_the_plane_GPa": 8.6}, "gap_eV": {"r²SCAN+rVV10": 1.67, "HSE06": 2.48}}}, "changes": {"from": "GaN with La on 8.33% of the cation sites, as a (0001) film at 0% biaxial strain", "the barrier to uniform reversal by the layered hexagonal structure, in meV per formula unit": {"r²SCAN+rVV10": -115.7, "r²SCAN": -100.2, "PBEsol": -112.7, "LDA": -122.0, "HSE06": -102.9, "methods_agree_on_the_sign": "yes"}, "the barrier on the lowest free path found, in meV per formula unit": {"r²SCAN+rVV10": -11.3, "r²SCAN": -9.6, "PBEsol": -11.1, "LDA": -12.2, "HSE06": -8.8, "methods_agree_on_the_sign": "yes"}, "the polarisation that reverses by the layered hexagonal structure, in μC/cm²": {"r²SCAN+rVV10": -11.2, "r²SCAN": -10.8, "PBEsol": -11.3, "LDA": -11.8, "methods_agree_on_the_sign": "yes"}}, "r²SCAN+rVV10_structure_at_the_top_by_the_layered_hexagonal_structure": {"cell_A": [[10.037, 0.0, 0.0], [0.0, 11.59, 0.0], [0.0, 0.0, 9.809]], "fractional_positions": {"Ga": "0.9992 0.0023 0.9727; 0.1634 0.2514 0.9714; 0.0035 0.1679 0.2167; 0.1607 0.4184 0.2038; 0.9912 0.0023 0.4706; 0.1583 0.2530 0.4701; 0.9997 0.1680 0.7269; 0.1583 0.4168 0.7335; 0.9976 0.5006 0.9696; 0.1609 0.7510 0.9693; 0.0036 0.6666 0.2183; 0.1612 0.9151 0.2076; 0.9885 0.4989 0.4728; 0.1553 0.7525 0.4743; 0.9997 0.6638 0.7278; 0.1588 0.9165 0.7337; 0.3305 0.9987 0.9718; 0.5027 0.2437 0.9856; 0.3274 0.1695 0.2035; 0.5022 0.4087 0.2099; 0.5090 0.2467 0.4539; 0.3291 0.1610 0.7412; 0.3308 0.5016 0.9747; 0.5000 0.7526 0.9564; 0.3267 0.6744 0.2012; 0.4970 0.9244 0.2076; 0.5055 0.7537 0.4930; 0.3245 0.6752 0.7408; 0.5038 0.9188 0.7384; 0.6711 0.9985 0.9720; 0.8345 0.2468 0.9738; 0.6715 0.1623 0.2155; 0.8384 0.4076 0.2098; 0.6774 0.9994 0.4737; 0.8344 0.2483 0.4690; 0.6733 0.1560 0.7266; 0.8396 0.4129 0.7336; 0.6718 0.4975 0.9716; 0.8367 0.7524 0.9641; 0.8405 0.9226 0.2192; 0.6794 0.4965 0.4716; 0.8388 0.7528 0.4863; 0.6744 0.6703 0.7282; 0.8392 0.9175 0.7279", "La": "0.3323 0.0009 0.4722; 0.5017 0.4071 0.7228; 0.3275 0.5062 0.4630; 0.6654 0.6706 0.2245", "N": "0.0016 0.0069 0.2092; 0.1643 0.2521 0.2052; 0.0000 0.1640 0.4811; 0.1362 0.4091 0.4560; 0.0006 0.0030 0.7341; 0.1673 0.2520 0.7360; 0.9984 0.1675 0.9623; 0.1645 0.4180 0.9827; 0.9948 0.5030 0.2079; 0.1625 0.7488 0.2052; 0.9996 0.6604 0.4848; 0.1359 0.9083 0.4591; 0.9987 0.4981 0.7345; 0.1591 0.7550 0.7384; 0.9960 0.6660 0.9611; 0.1641 0.9172 0.9825; 0.3295 0.0044 0.2080; 0.4985 0.2421 0.2087; 0.3322 0.1993 0.4726; 0.5281 0.4071 0.4534; 0.3264 0.9943 0.7363; 0.5033 0.2146 0.7287; 0.3310 0.1664 0.9716; 0.4978 0.4133 0.9789; 0.3347 0.5041 0.2043; 0.4739 0.7675 0.2133; 0.3307 0.7013 0.4791; 0.5297 0.9100 0.4863; 0.3073 0.5129 0.7337; 0.5008 0.7489 0.7356; 0.3321 0.6694 0.9647; 0.5001 0.9200 0.9592; 0.6684 0.9955 0.2069; 0.8392 0.2449 0.2283; 0.6707 0.1610 0.4557; 0.8341 0.4124 0.4741; 0.6746 0.9951 0.7391; 0.8304 0.2476 0.7145; 0.6716 0.1652 0.9864; 0.8374 0.4098 0.9691; 0.6713 0.4753 0.1983; 0.8604 0.7646 0.2373; 0.6685 0.6617 0.4888; 0.8349 0.9179 0.4766; 0.6915 0.5099 0.7434; 0.8385 0.7541 0.7128; 0.6699 0.6704 0.9631; 0.8367 0.9150 0.9706"}}, "run_times": ["one route's r²SCAN+rVV10 relaxations and elastic bands in our DFT code, with starts and steps from PET-MAD (96 atoms): 961 s on 8 vCPUs (Intel Xeon).", "a search for paths with PET-MAD, and its r²SCAN+rVV10 saddles in our DFT code, 2 runs (96 atoms): 2,383 to 4,792 s each on 16 vCPUs (AMD EPYC, Intel Xeon).", "r²SCAN+rVV10 single points in our DFT code, with a search for lower electronic states and Bader charges (96 atoms): 512 s on 8 vCPUs (AMD EPYC).", "the phases, bands and saddle relaxed again in r²SCAN, in our DFT code, with steps from PET-MAD (96 atoms): 2,404 s on 8 vCPUs (Intel Xeon).", "r²SCAN single points in our DFT code, with a search for lower electronic states (96 atoms): 72 s on 8 vCPUs (AMD EPYC).", "the phases, bands and saddle relaxed again in PBEsol, in our DFT code, with steps from PET-MAD (96 atoms): 813 s on 8 vCPUs (Intel Xeon).", "PBEsol single points in our DFT code, with a search for lower electronic states (96 atoms): 163 s on 8 vCPUs (Intel Xeon).", "the phases, bands and saddle relaxed again in LDA, in our DFT code, with steps from PET-MAD (96 atoms): 587 s on 8 vCPUs (AMD EPYC).", "LDA single points in our DFT code, with a search for lower electronic states (96 atoms): 94 s on 8 vCPUs (AMD EPYC).", "HSE06 single points in our DFT code, with a search for lower electronic states (96 atoms): 988 s on 16 vCPUs (AMD EPYC).", "r²SCAN+rVV10 single points in our DFT code, with a search for lower electronic states and Berry phases (96 atoms): 343 s on 8 vCPUs (Intel Xeon).", "r²SCAN single points in our DFT code, with a search for lower electronic states and Berry phases (96 atoms): 588 s on 8 vCPUs (Intel Xeon).", "PBEsol single points in our DFT code, with a search for lower electronic states and Berry phases (96 atoms): 190 s on 8 vCPUs (Intel Xeon).", "LDA single points in our DFT code, with a search for lower electronic states and Berry phases (96 atoms): 421 s on 8 vCPUs (Intel Xeon)."]}